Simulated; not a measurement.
{"formula": "Na4BaSi2Se6", "space_group": "C2", "property": "spin–orbit splittings at the band edges", "method": {"name": "r²SCAN with spin–orbit coupling", "program": "dft", "known_error": "In our tests on 11 semiconductors with no atom heavier than tellurium, r²SCAN's split-off energies were typically 5% under the measured ones (in Carrier and Wei, arXiv:cond-mat/0403409), while its gaps are usually too narrow, and its spin splittings have had only one test against measurement (Sakano et al., arXiv:1205.3005)."}, "notes": ["The bands, and so the gap, were made self-consistent with spin–orbit coupling, with no atom moved.", "Coordinates of k are in the reciprocal axes of the conventional cell.", "The remaining notes are on the crystal's structure and ground state.", "The gap in r²SCAN+rVV10 is typically 20 to 30% too narrow, by our tests."], "structure": {"cell": {"a": 7.19, "b": 12.398, "c": 7.962, "beta": 107.83}, "sites": [["Na", "2a", 0, 0, 0], ["Na", "2a", 0, 0.3192, 0], ["Na", "2a", 0, 0.6563, 0], ["Na", "2b", 0, 0.4909, 0.5], ["Ba", "2b", 0, 0.1584, 0.5], ["Si", "4c", 0.0506, 0.8259, 0.6555], ["Se", "4c", 0.2176, 0.836, 0.2498], ["Se", "4c", 0.2196, 0.6691, 0.752], ["Se", "4c", 0.2502, 0.9712, 0.7544]], "relaxed_in": "r²SCAN+rVV10", "starting_structure": "a calculated one from the Open Quantum Materials Database"}, "values": {"r²SCAN_gap_without_the_coupling_eV": 3.08, "r²SCAN_gap_with_the_coupling_eV": 3.06, "valence_top_at": "near k = (0.1, 1, −0.52)", "conduction_bottom_at": "near k = (0.67, 0, −0.54)", "valence_spin_splitting_meV": 11, "valence_spin_splitting_coefficient_α_eV_Å": 0.07, "conduction_spin_splitting_meV": 4}, "ground_state": {"method": "r²SCAN+rVV10", "program": "dft", "energy_above_hull_meV_per_atom": 0, "magnetic_order": "none"}, "notes_on_the_results": {"notes": ["Without the coupling, neither edge is a threefold level that lies clear of the other bands, so no split-off energy is given.", "Spins at the valence edge: the band's two branches lie 11 meV apart. The edge lies 0.092 Å⁻¹ from the zone-boundary point k = (0, 1, 0.5), where time reversal makes them meet, and 2.3 meV higher than the band there. Near that point they part by 2αk, with a linear coefficient α of 0.07 eV Å roughly across [1 0 −2] and under 0.05 along it. The spins mix Rashba's pattern with a radial one. Their component along any one axis makes up at most 43% of their squared length, with each direction of k weighted by its splitting squared. Rashba's pattern makes up 44% of the spins' squared length, with the same weights.", "Spins at the conduction edge: the band's two branches lie 4.1 meV apart. The edge is a valley away from the k-points at which time reversal makes them meet, so it has no linear coefficient."]}, "run_times": {"this_property": ["r²SCAN single point, 2 runs (13 atoms): 17 s (30 k-points) and 35 s (108 k-points) on 4 vCPUs (Intel Xeon).", "r²SCAN single point with band energies (13 atoms, 30 k-points, bands at 70 k-points): 10 s on 16 vCPUs (AMD EPYC).", "r²SCAN single point with band energies, 2 runs (13 atoms, 30 k-points): 29 s (bands at 22 k-points) and 35 s (bands at 27 k-points) on 4 vCPUs (Intel Xeon).", "r²SCAN+SOC single point with band energies (13 atoms, 30 k-points, with a search for the band edges over many further k-points): 3.1 min on 16 vCPUs (Intel Xeon).", "Together these used 60 vCPU-minutes."]}}